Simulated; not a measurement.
{"formula": "Y4Ti2Nb2O15", "space_group": "Imm2", "property": "Raman spectrum", "method": {"name": "harmonic modes at Γ, from force constants, Born charges and Raman tensors by perturbation theory in r²SCAN, with Placzek's formula for a powder's areas at 532 nm and 300 K, off resonance", "program": "The DFT code, with our own scripts for the modes, their symmetries and their areas", "known_error": "In our tests on 40 insulators, half of 110 measured Raman lines were met within 1.4%, and nine in ten within 7%; none of those crystals had an imaginary mode at Γ."}, "notes": ["Strongest means of largest area. Widths aren't calculated, and a narrow line may stand taller.", "A mode whose frequency is imaginary or zero has no Raman strength.", "Only a few kinds of bond are examined in naming a mode's motion, so it may also stretch others.", "A negative frequency is an imaginary one.", "Stability away from Γ wasn't calculated.", "The remaining notes are on the crystal's structure and ground state.", "In a wide-gap oxide of Ti, V, Nb, Ta, Mo or W, the gap in r²SCAN is typically 0 to 15% below the measured edge of absorption, by our tests."], "caution": "Some of these results are doubtful; see the notes after them.", "structure": {"cell": {"a": 7.14, "b": 7.277, "c": 10.229}, "sites": [["Y", "4c", 0.2483, 0, 0], ["Y", "4d", 0, 0.2446, 0.2443], ["Ti", "4c", 0.2346, 0, 0.5086], ["Nb", "4d", 0, 0.2377, 0.7444], ["O", "2a", 0, 0, 0.1256], ["O", "2a", 0, 0, 0.4001], ["O", "2a", 0, 0, 0.6341], ["O", "2a", 0, 0, 0.8606], ["O", "2b", 0, 0.5, 0.0658], ["O", "2b", 0, 0.5, 0.3688], ["O", "2b", 0, 0.5, 0.6688], ["O", "8e", 0.2024, 0.3008, 0.8626], ["O", "8e", 0.2293, 0.2295, 0.6117]], "relaxed_in": "r²SCAN", "starting_structure": "a calculated one from the Alexandria database"}, "values": {"lines_allowed_by_symmetry": 66, "strongest_line_cm-1": null, "strongest_line_percent_of_area": null, "strongest_line_efficiency_1e-9_per_cm_per_sr": null, "total_efficiency_1e-9_per_cm_per_sr": null, "lines": [{"frequency_cm-1": -63, "symmetry": "B1", "area_percent_of_strongest": null, "kinetic_energy_and_motion": "Ti 71%, O 25%; stretches Ti–O"}, {"frequency_cm-1": 68, "symmetry": "B2", "area_percent_of_strongest": null, "kinetic_energy_and_motion": "O 54%, Nb 41%; stretches Nb–O"}, {"frequency_cm-1": 71, "symmetry": "B2", "area_percent_of_strongest": null, "kinetic_energy_and_motion": "Y 94%"}, {"frequency_cm-1": 97, "symmetry": "A2", "area_percent_of_strongest": null, "kinetic_energy_and_motion": "Y 88%"}, {"frequency_cm-1": 99, "symmetry": "A1", "area_percent_of_strongest": null, "kinetic_energy_and_motion": "Y 66%, Nb 17%"}, {"frequency_cm-1": 109, "symmetry": "B1", "area_percent_of_strongest": null, "kinetic_energy_and_motion": "Y 91%"}, {"frequency_cm-1": 121, "symmetry": "B2", "area_percent_of_strongest": null, "kinetic_energy_and_motion": "O 36%, Y 28%, Nb 24%"}, {"frequency_cm-1": 128, "symmetry": "A2", "area_percent_of_strongest": null, "kinetic_energy_and_motion": "Y 74%, Nb 24%"}, {"frequency_cm-1": 135, "symmetry": "B2", "area_percent_of_strongest": null, "kinetic_energy_and_motion": "Nb 55%, Ti 22%, Y 17%"}, {"frequency_cm-1": 147, "symmetry": "A2", "area_percent_of_strongest": null, "kinetic_energy_and_motion": "Ti 43%, Nb 34%, Y 16%"}, {"frequency_cm-1": 150, "symmetry": "B1", "area_percent_of_strongest": null, "kinetic_energy_and_motion": "Ti 35%, Nb 28%, Y 23%"}, {"frequency_cm-1": 151, "symmetry": "A1", "area_percent_of_strongest": null, "kinetic_energy_and_motion": "Y 58%, Ti 21%, Nb 15%"}, {"frequency_cm-1": 171, "symmetry": "A1", "area_percent_of_strongest": null, "kinetic_energy_and_motion": "Y 55%, O 30%"}, {"frequency_cm-1": 174, "symmetry": "B1", "area_percent_of_strongest": null, "kinetic_energy_and_motion": "Y 77%, O 15%"}, {"frequency_cm-1": 182, "symmetry": "B2", "area_percent_of_strongest": null, "kinetic_energy_and_motion": "Y 73%, O 17%"}, {"frequency_cm-1": 191, "symmetry": "A1", "area_percent_of_strongest": null, "kinetic_energy_and_motion": "O 73%, Y 23%"}, {"frequency_cm-1": 194, "symmetry": "B1", "area_percent_of_strongest": null, "kinetic_energy_and_motion": "O 63%, Y 22%"}, {"frequency_cm-1": 228, "symmetry": "A1", "area_percent_of_strongest": null, "kinetic_energy_and_motion": "O 69%, Y 17%"}, {"frequency_cm-1": 236, "symmetry": "A2", "area_percent_of_strongest": null, "kinetic_energy_and_motion": "O 74%, Ti 19%"}, {"frequency_cm-1": 259, "symmetry": "B2", "area_percent_of_strongest": null, "kinetic_energy_and_motion": "O 66%, Y 20%"}, {"frequency_cm-1": 264, "symmetry": "A1", "area_percent_of_strongest": null, "kinetic_energy_and_motion": "O 64%, Nb 21%"}, {"frequency_cm-1": 269, "symmetry": "B1", "area_percent_of_strongest": null, "kinetic_energy_and_motion": "O 76%"}, {"frequency_cm-1": 274, "symmetry": "A2", "area_percent_of_strongest": null, "kinetic_energy_and_motion": "O 93%"}, {"frequency_cm-1": 282, "symmetry": "B2", "area_percent_of_strongest": null, "kinetic_energy_and_motion": "O 91%"}, {"frequency_cm-1": 283, "symmetry": "B1", "area_percent_of_strongest": null, "kinetic_energy_and_motion": "O 60%, Ti 32%; stretches Ti–O"}, {"frequency_cm-1": 293, "symmetry": "B1", "area_percent_of_strongest": null, "kinetic_energy_and_motion": "O 99%"}, {"frequency_cm-1": 302, "symmetry": "A1", "area_percent_of_strongest": null, "kinetic_energy_and_motion": "O 50%, Ti 21%, Nb 16%"}, {"frequency_cm-1": 313, "symmetry": "B2", "area_percent_of_strongest": null, "kinetic_energy_and_motion": "O 53%, Nb 22%, Ti 21%"}, {"frequency_cm-1": 314, "symmetry": "B1", "area_percent_of_strongest": null, "kinetic_energy_and_motion": "O 62%, Nb 18%"}, {"frequency_cm-1": 322, "symmetry": "B2", "area_percent_of_strongest": null, "kinetic_energy_and_motion": "O 93%"}, {"frequency_cm-1": 323, "symmetry": "A2", "area_percent_of_strongest": null, "kinetic_energy_and_motion": "O 81%"}, {"frequency_cm-1": 326, "symmetry": "A1", "area_percent_of_strongest": null, "kinetic_energy_and_motion": "O 35%, Ti 29%, Y 25%"}, {"frequency_cm-1": 350, "symmetry": "A1", "area_percent_of_strongest": null, "kinetic_energy_and_motion": "O 42%, Y 40%, Ti 15%"}, {"frequency_cm-1": 371, "symmetry": "B1", "area_percent_of_strongest": null, "kinetic_energy_and_motion": "O 89%"}, {"frequency_cm-1": 386, "symmetry": "A1", "area_percent_of_strongest": null, "kinetic_energy_and_motion": "O 49%, Nb 30%"}, {"frequency_cm-1": 388, "symmetry": "A2", "area_percent_of_strongest": null, "kinetic_energy_and_motion": "O 60%, Nb 18%"}, {"frequency_cm-1": 399, "symmetry": "A1", "area_percent_of_strongest": null, "kinetic_energy_and_motion": "O 47%, Ti 24%"}, {"frequency_cm-1": 400, "symmetry": "B2", "area_percent_of_strongest": null, "kinetic_energy_and_motion": "O 88%; stretches Nb–O and Ti–O"}, {"frequency_cm-1": 404, "symmetry": "B1", "area_percent_of_strongest": null, "kinetic_energy_and_motion": "O 88%"}, {"frequency_cm-1": 409, "symmetry": "B2", "area_percent_of_strongest": null, "kinetic_energy_and_motion": "O 92%"}, {"frequency_cm-1": 414, "symmetry": "A1", "area_percent_of_strongest": null, "kinetic_energy_and_motion": "O 71%"}, {"frequency_cm-1": 442, "symmetry": "A1", "area_percent_of_strongest": null, "kinetic_energy_and_motion": "O 74%"}, {"frequency_cm-1": 442, "symmetry": "B1", "area_percent_of_strongest": null, "kinetic_energy_and_motion": "O 98%"}, {"frequency_cm-1": 452, "symmetry": "B2", "area_percent_of_strongest": null, "kinetic_energy_and_motion": "O 96%"}, {"frequency_cm-1": 461, "symmetry": "A1", "area_percent_of_strongest": null, "kinetic_energy_and_motion": "O 96%"}, {"frequency_cm-1": 465, "symmetry": "B1", "area_percent_of_strongest": null, "kinetic_energy_and_motion": "O 99%"}, {"frequency_cm-1": 485, "symmetry": "B2", "area_percent_of_strongest": null, "kinetic_energy_and_motion": "O 98%; stretches Nb–O"}, {"frequency_cm-1": 502, "symmetry": "A2", "area_percent_of_strongest": null, "kinetic_energy_and_motion": "O 97%; stretches Nb–O"}, {"frequency_cm-1": 504, "symmetry": "B1", "area_percent_of_strongest": null, "kinetic_energy_and_motion": "O 87%"}, {"frequency_cm-1": 513, "symmetry": "A1", "area_percent_of_strongest": null, "kinetic_energy_and_motion": "O 80%, Ti 16%"}, {"frequency_cm-1": 527, "symmetry": "B1", "area_percent_of_strongest": null, "kinetic_energy_and_motion": "O 98%"}, {"frequency_cm-1": 529, "symmetry": "A1", "area_percent_of_strongest": null, "kinetic_energy_and_motion": "O 89%"}, {"frequency_cm-1": 529, "symmetry": "B2", "area_percent_of_strongest": null, "kinetic_energy_and_motion": "O 91%; stretches Nb–O"}, {"frequency_cm-1": 540, "symmetry": "A2", "area_percent_of_strongest": null, "kinetic_energy_and_motion": "O 96%; stretches Ti–O"}, {"frequency_cm-1": 560, "symmetry": "B1", "area_percent_of_strongest": null, "kinetic_energy_and_motion": "O 93%; stretches Ti–O and Nb–O"}, {"frequency_cm-1": 562, "symmetry": "A1", "area_percent_of_strongest": null, "kinetic_energy_and_motion": "O 95%"}, {"frequency_cm-1": 572, "symmetry": "B2", "area_percent_of_strongest": null, "kinetic_energy_and_motion": "O 93%; stretches Nb–O"}, {"frequency_cm-1": 588, "symmetry": "B2", "area_percent_of_strongest": null, "kinetic_energy_and_motion": "O 98%"}, {"frequency_cm-1": 593, "symmetry": "A2", "area_percent_of_strongest": null, "kinetic_energy_and_motion": "O 86%; stretches Nb–O"}, {"frequency_cm-1": 614, "symmetry": "A1", "area_percent_of_strongest": null, "kinetic_energy_and_motion": "O 98%"}, {"frequency_cm-1": 651, "symmetry": "B1", "area_percent_of_strongest": null, "kinetic_energy_and_motion": "O 100%"}, {"frequency_cm-1": 670, "symmetry": "A1", "area_percent_of_strongest": null, "kinetic_energy_and_motion": "O 98%; stretches Nb–O"}, {"frequency_cm-1": 684, "symmetry": "B2", "area_percent_of_strongest": null, "kinetic_energy_and_motion": "O 97%; stretches Nb–O"}, {"frequency_cm-1": 714, "symmetry": "B1", "area_percent_of_strongest": null, "kinetic_energy_and_motion": "O 99%; stretches Ti–O"}, {"frequency_cm-1": 743, "symmetry": "A1", "area_percent_of_strongest": null, "kinetic_energy_and_motion": "O 98%; stretches Nb–O and Ti–O"}, {"frequency_cm-1": 755, "symmetry": "B2", "area_percent_of_strongest": null, "kinetic_energy_and_motion": "O 99%; stretches Nb–O"}], "optical_modes_by_where_symmetry_allows_them": {"Raman": "10A2", "Raman and infrared": "20A1 + 18B1 + 18B2"}, "mean_electronic_permittivity": 5.46}, "ground_state": {"method": "r²SCAN", "program": "dft", "energy_above_hull_meV_per_atom": 66, "magnetic_order": "none"}, "notes_on_the_results": {"notes": ["By the unsettled areas, the line of largest area above 50 cm⁻¹, at 191 cm⁻¹ and of symmetry A1, has an efficiency of 546 × 10⁻⁹ per cm and steradian, and 15% of the area of all the transverse lines above 50 cm⁻¹. Together, they have 3608 × 10⁻⁹ per cm and steradian.", "The line at 99 cm⁻¹ is 81% as strong as the strongest, so a small error could make them change places.", "No strongest line or area counts as a value, since the structure is unstable as calculated.", "In the vibration at 191 cm⁻¹, with the largest move of an atom taken as 0.1 Å, the first-order changes of length include −0.04 to +0.05 Å for Nb–O (1.94 to 2.13 Å long, and changing most at 2.13), −0.06 to +0.07 Å for Ti–O (1.98 to 2.13 Å long, and changing most at 2.13) and −0.09 to +0.06 Å for Y–O (2.15 to 2.49 Å long, and changing most at 2.47).", "For the three strongest lines by the unsettled areas, the sites with at least 15% of the kinetic energy are: O8 (35%) and O9 (23%) in the A1 line at 191 cm⁻¹; Y2 (64%) and Nb (17%) in the A1 line at 99 cm⁻¹; Y1 (49%), Ti (21%) and Nb (15%) in the A1 line at 151 cm⁻¹. An element's sites are numbered in the structure's order.", "An imaginary frequency means that in r²SCAN the crystal would distort along that vibration. Moving the atoms along the vibration at 63i cm⁻¹ would lower the space group to Cm.", "Polar modes are given at their transverse frequencies, with only the Raman area that is scattered within about 15 cm⁻¹ of those. Their longitudinal and oblique waves scatter at other frequencies, up to 764 cm⁻¹, and are left out of the lines, the total and the shares."]}, "run_times": {"this_property": ["r²SCAN DFPT Γ-point phonons, permittivity and Born charges with their ground state (23 atoms, 48 k-points, further k-points of its own for the field's response): 98 s on 16 vCPUs (Intel Xeon).", "r²SCAN DFPT Raman tensors and χ⁽²⁾ with their ground state (23 atoms, 3×3×3 k-mesh, further k-points of its own for the field's response): 3.1 min on 16 vCPUs (Intel Xeon).", "Together these used 76 vCPU-minutes."]}}